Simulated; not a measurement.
{"fragment": "CH2C(O)CHC(CH)O", "formula": "C5H4O2", "covered_by": "CO*, 4 in the cell, or 3.9 a nm²", "face": "Ru(0001)", "about": "Part of a network of reactions for the thermal atomic layer deposition of Ru on itself. The slab was cut from the crystal at rev-vdW-DF2's lattice (a = 2.711, c = 4.276 Å), and is 6.4 Å thick, with its lowest 50% of atoms held. In rev-vdW-DF2's tests of this slab with Cl, CO and an adatom, a finer k-mesh than the energies' moved an energy of adsorption by up to 0.01 eV (0.5%), a wider cell (where the site was the same) by 0.01 eV (0.6%), and more held layers by 0.07 eV (3.3%), where the percentages are of those energies' mean size.", "method": "Plane-wave PAW DFT in our DFT code. rev-vdW-DF2 made the structures and vibrations, from starts that learned potentials proposed, and r²SCAN+rVV10, optB88-vdW and RPBE are single points on those structures. optB88-vdW is close kin to rev-vdW-DF2, so their agreement shows little. RPBE has no dispersion, so it binds large fragments too weakly, to the slab and to each other. A star marks what is adsorbed. Energies are electronic, with no zero-point energy unless they say so. PET-MAD ran with D3 dispersion. The slab is Ru64, with its lowest 32 atoms held, in a cell of 1.02 nm² by 22.5 Å, with a dipole correction. Its k-mesh is 2×2 shifted for structures and 3×3 shifted for energies, which are extrapolated from a Gaussian smearing of 0.2 eV. Each energy had a search for lower electronic states. rev-vdW-DF2's also tested for a magnet, and the other methods have spin only where it found one. In a bond or a structure the slab's atoms are marked (s) and the layer's (l), and z is from the slab's highest atom under the layer alone. Atoms count as bonded within 1.22 times the sum of their covalent radii plus 0.1 Å, and hollows of different stacking aren't told apart. Wavenumbers are with the slab held still, so by the reduced mass the stretch of a bond to one of its atoms is too low, by up to about half where that atom is much the lighter. The layer is held still too, so the stretch of a heavy atom's bond to one of its light atoms can be several times too low. The layer's copies are spectators, and whatever the equation names is added to them. Every structure has that same count, which stay whole on the slab but are arranged anew, and its energy is taken against the layer alone, as its own search arranged it, which needn't be the lowest way. What is added can squeeze the spectators into the rest of a small cell, which can cost more than on a wide face at this coverage. Only a metal atom that is added, bare or in a complex, may bond to spectators, and not if one of its ligands is their like. Any other bond to one counts as another species, and so as another step. Whether such a layer would form, or last at a process's temperature, isn't tested here.", "the_layer_alone_in_rev-vdW-DF2": {"copies_by_their_bonds": {"C to 1 Ru": 4}}, "known_errors": ["Against 9 binding energies of H, O and small molecules on Ru, Rh and Ir, derived from measurements, the mean absolute error was 0.33 eV (29% of the mean size) in rev-vdW-DF2, 0.49 (43%) in r²SCAN+rVV10, 0.33 (29%) in optB88-vdW and 0.29 (25%) in RPBE. In rev-vdW-DF2, all of them were too strong. RPBE's error is mostly that of NH₃ and two alkanes, which it binds too weakly or not at all. In rev-vdW-DF2, 7 differences between them of over 0.2 eV (0.61 on average) were 25% off, and 100% had the right sign. So rev-vdW-DF2 missed our pass mark (0.2 eV and 25%, with differences under 50% off and 85% right in sign). Trends between faces are barely tested. No measured case had a halogen, a precursor or a large ligand, or was on Mo or a compound.", "That check is of clean faces. Among spectators only two values were checked, water's binding among O on Ru and CO's barrier to burning among O on Rh (with 0.44 of a layer, against the measured 0.5), and the mean absolute error was 0.18 eV (20% of the mean size) in rev-vdW-DF2, 0.33 (37%) in r²SCAN+rVV10, 0.18 (21%) in optB88-vdW and 0.27 (30%) in RPBE. These are too few for a pass.", "A lower arrangement may exist. A fragment that is no step's reactant has seldom had such a start.", "Of 161 random states and tops on covered faces, a search twice as long from another seed found one lower by over 0.1 eV for 29 (18%), by 1.12 eV at most, and only a higher one for 25. It found one for 1 of the 2 that had none.", "In 14 random cases with no spin in the narrower cells, VASP's r²SCAN+rVV10 gave the saddles' heights over their two ends within 0.008 eV of this program's on average (1.0% of their mean size), and 0.04 eV at worst."], "search": "The learned potential PET-MAD relaxed 72 starts, and then 32 changes to the lowest. Some were set aside, as it broke up (25 starts); it bonded to a spectator (1 start). Another learned potential relaxed the lowest again. DFT relaxed 5 of the proposed structures.", "reaction": "5 CH4(g) + 2 H2O(g) → CH2C(O)CHC(CH)O* + 10 H2(g)", "its_energy_eV": {"covered": {"rev-vdW-DF2": 4.83, "r²SCAN+rVV10": 5.29, "optB88-vdW": 4.84, "RPBE": 7.84, "range": "3.01 eV, 53% of their mean size (0.46 eV without RPBE)", "signs": "agree"}, "clean": {"rev-vdW-DF2": 4.69, "r²SCAN+rVV10": 5.15, "optB88-vdW": 4.74, "RPBE": 7.39}}, "rise_from_the_clean_face_eV": {"rev-vdW-DF2": 0.14, "r²SCAN+rVV10": 0.14, "optB88-vdW": 0.1, "RPBE": 0.45, "range": "0.35 eV, 169% of their mean size (0.04 eV without RPBE)", "signs": "agree"}, "in_rev-vdW-DF2": {"bonded": "C to 3 Ru; C to 1 Ru (×4); O to 1 Ru (×2)", "bonded_on_the_clean_face": "C to 2 Ru; C to 1 Ru (×4); O to 1 Ru (×2)", "bonds_to_the_slab_Å": {"C1–Ru(s)": [2.01, 2.2, 2.47], "C3–Ru(s)": [2.2], "O4–Ru(s)": [2.08], "C5–Ru(s)": [2.22], "C7–Ru(s)": [2.53], "C8–Ru(s)": [2.23], "O11–Ru(s)": [2.08]}, "own_bonds_Å": {"C1–C3": 1.48, "C3–O4": 1.31, "C3–C5": 1.45, "C5–C7": 1.46, "C7–C8": 1.43, "C7–O11": 1.33}, "bader_charge_e": -1.21, "bader_charges_e": {"C1": -0.38, "C3": 0.65, "O4": -1.04, "C5": -0.11, "C7": 0.61, "C8": -0.16, "O11": -1.04}, "work_function_eV": {"the_layer_alone": 5.94, "with_it": 5.64}, "wavenumbers_cm-1": "80 147 173 261 310 337 341 349 379 429 481 573 593 619 641 693 718 789 858 907 920 986 1027 1098 1227 1284 1312 1371 1405 2831 2993 3050 3095", "to_the_nearest_spectators_Å": ["O4–C(l) 3.02", "H10–C(l) 3.12", "O4–C(l) 3.15"], "structure_Å": "C1 0.00 0.00 1.45; H2 -0.79 -0.48 2.08; C3 1.38 -0.16 1.95; O4 2.26 0.82 1.95; C5 1.71 -1.55 2.14; H6 0.95 -2.22 2.56; C7 3.05 -2.12 2.04; C8 4.25 -1.35 2.09; H9 4.19 -0.36 2.54; H10 5.15 -1.93 2.34; O11 3.09 -3.44 1.90; Ru(s) -1.53 -1.14 -0.11; Ru(s) -0.21 1.24 -0.12; Ru(s) 1.17 -1.19 0.02; Ru(s) 2.54 1.17 -0.08; Ru(s) 3.96 -1.15 -0.11; Ru(s) 2.56 -3.53 -0.11; C(l) 0.85 3.49 1.85; C(l) 7.98 -3.14 1.86; C(l) 4.12 3.36 1.86"}, "run_times": ["a search for a fragment's layers with the learned potential PET-MAD (104 atoms): 2,716 s on 16 vCPUs (AMD EPYC).", "anneals by molecular dynamics, and relaxations with a learned potential, and not DFT (72 atoms): 202 s on one shared H100.", "relaxations with a learned potential, and not DFT, 2 runs (72 to 83 atoms): 1 to 2 s each on one shared H100.", "rev-vdW-DF2 relaxation of a slab in our DFT code, 9 runs (72 to 83 atoms): 74 to 301 s each on 16 vCPUs (AMD EPYC, Intel Xeon).", "rev-vdW-DF2 single point on a slab in our DFT code, with a search for lower electronic states, 3 runs (72 to 83 atoms): 20 to 551 s each on 16 vCPUs (AMD EPYC, Intel Xeon).", "a search for a fragment's poses with the learned potential PET-MAD (75 atoms): 228 s on 16 vCPUs (AMD EPYC).", "a search for a fragment's poses among spectators with the learned potential PET-MAD (83 atoms): 284 s on 16 vCPUs (AMD EPYC).", "r²SCAN+rVV10 single point on a slab in our DFT code, with a search for lower electronic states, 2 runs (72 to 83 atoms): 102 to 274 s each on 16 vCPUs (AMD EPYC, Intel Xeon).", "optB88-vdW single point on a slab in our DFT code, with a search for lower electronic states, 2 runs (72 to 83 atoms): 41 to 69 s each on 16 vCPUs (AMD EPYC).", "RPBE single point on a slab in our DFT code, with a search for lower electronic states, 2 runs (72 to 83 atoms): 32 to 117 s each on 16 vCPUs (AMD EPYC, Intel Xeon).", "rev-vdW-DF2 force constants of an adsorbate by finite differences in our DFT code, 2 runs (83 atoms): 456 to 460 s each on 16 vCPUs (AMD EPYC)."]}